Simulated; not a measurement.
{"material": "amorphous Ga₀.₈Al₀.₂O₁.₅ on monolayer MoTe₂", "family": "amorphous insulators on monolayer channels", "design": {"channel": "MoTe2", "host": "Ga", "guest": "Al", "share": 0.2, "nitrogen": 0}, "what": "one periodic stack of amorphous Ga₀.₈Al₀.₂O₁.₅ and monolayer MoTe₂, with two interfaces", "formula": "Al14Ga56Mo12H8O109Te24", "method": "A stack is periodic, with one perfect trigonal prismatic sheet of 12 formula units between the two faces of a film of the insulator. The film was melted and quenched alone by the learned potential PET-MAD, with every mass set to 25 u, and four hydrogens on each face, which extra anions balance (two H₂O in an oxide). Restraints kept it within 21 Å, the anions apart, and each hydrogen on an anion near its face. That potential, with D3's dispersion, laid the sheet on the film and set the stack's height. Then r²SCAN+rVV10 relaxed its atoms for up to about eight steps at Γ, and r²SCAN at one other k-point lined up the sheet and the film's middle by the potentials at their atoms. The insulator's edges are medians over 6 cells of the glass alone, which PET-MAD quenched and r²SCAN relaxed. They are from PBE0 with 1/ε∞ of exact exchange, in one snapshot of PET-MAD's zero-point and 300 K vibrations. The sheet is cut from the 2H crystal, as r²SCAN+rVV10 relaxes that. Its edges are the free sheet's in HSE06, each moved as spin–orbit coupling moves r²SCAN's. The code is our DFT code, but for the crystal, the spin–orbit shifts and the glass's ε∞, which are VASP's.", "check_against_measurements": {"summary": "This method failed its check, against 20 barriers for holes by photoemission on MoS₂ and WS₂ of one or more layers. A change of insulator was 1.31 eV off (root mean square), where 0.5 was allowed and predicting no change gives 1.28. The values were 1.0 eV off, and the worst, one each of TiO₂ and ZnO, 2.5 eV. Three changes of channel on silica were 0.95 eV off, against 0.57. Six conduction edges by internal photoemission were from 0.4 eV too low to 1.4 eV too high. These figures are from before hydrogen was tethered to the anions in the melt. The channel's gap, which the barrier for electrons subtracts, is unchecked, as are the density, the permittivity and the bonds.", "properties": {}}, "caveats": ["The barriers rest on the dipoles of the film's faces, which the potential and the assumed amount of hydrogen set, and the standard errors leave that out. The potential feels no long-range field, and nothing keeps a film unpolarised. So a stack's barriers are for the film's middle, between faces whose own can differ by 2 eV. An insulator that is grown on a sheet may meet it quite differently, and its screening of the sheet's gap isn't included.", "A stack has a gap if r²SCAN gives it over 0.3 eV at its one k-point. The others are averaged in, and the mean is unsound if they are the majority.", "By our own rule, a cell is partly crystallised if its cations' strongest Bragg peak is over half a perfect crystal's. Glassy ones have 0.15 to 0.4 of it, and some lie between.", "The hybrid's gaps of these glasses can miss those of real films by about 2 eV either way. Silica's is 9.9 eV against a measured 8.9 (Afanas'ev and Stesmans, 2000).", "The quick quench leaves defects in some films, such as molecules of water, or silicon with under four anions."], "this_stack": {"electron_barrier_ev": -0.343, "hole_barrier_ev": 3.983, "r2scan_gap_at_one_k_point_ev": 1.047}, "mean_of_all_stacks": {"electron_barrier_ev": -0.2, "hole_barrier_ev": 3.839, "percent_with_a_gap": 93.75}, "partly_crystallised": false, "strongest_bragg_peak_of_the_cations": 0.161, "closest_pair_across_without_hydrogen": {"atoms": "Te–O", "angstrom": 2.97}, "hydrogens_on_no_anion": 0, "quench_ps": 15.6, "structure_from_learned_potential": {"lattice_angstrom": [[12.271, 0.0, 0.0], [-6.135, 10.627, 0.0], [0.0, 0.0, 26.435]], "sites_fractional": [["Mo", 0.1509, 0.6632, 0.0729], ["Te", 0.8189, 0.3315, 0.0037], ["Te", 0.8163, 0.3304, 0.14], ["Mo", 0.3176, 0.9974, 0.0722], ["Te", 0.9844, 0.6625, 0.005], ["Te", 0.9834, 0.6636, 0.1403], ["Mo", 0.1491, 0.1624, 0.0735], ["Te", 0.8163, 0.8298, 0.0043], ["Te", 0.8169, 0.8309, 0.1407], ["Mo", 0.3172, 0.4969, 0.0735], ["Te", 0.9836, 0.1639, 0.0055], ["Te", 0.9815, 0.1623, 0.1408], ["Mo", 0.4818, 0.8292, 0.072], ["Te", 0.1511, 0.496, 0.0048], ["Te", 0.1503, 0.4967, 0.1413], ["Mo", 0.4841, 0.3296, 0.0731], ["Te", 0.1496, 0.9972, 0.0044], ["Te", 0.1505, 0.9959, 0.1407], ["Mo", 0.6507, 0.664, 0.0728], ["Te", 0.3159, 0.3285, 0.0064], ["Te", 0.3171, 0.3296, 0.1412], ["Mo", 0.816, 0.9965, 0.0725], ["Te", 0.4827, 0.6616, 0.0047], ["Te", 0.485, 0.6651, 0.1409], ["Mo", 0.6498, 0.1658, 0.0713], ["Te", 0.3157, 0.8291, 0.0041], ["Te", 0.3175, 0.8309, 0.1404], ["Mo", 0.8172, 0.4968, 0.0724], ["Te", 0.4831, 0.1646, 0.0036], ["Te", 0.4847, 0.1634, 0.1406], ["Mo", 0.9832, 0.8303, 0.0725], ["Te", 0.65, 0.4965, 0.0047], ["Te", 0.6513, 0.4976, 0.1407], ["Mo", 0.9839, 0.3307, 0.073], ["Te", 0.6485, 0.9969, 0.0046], ["Te", 0.6475, 0.9982, 0.1383], ["O", 0.9913, 0.6107, 0.4909], ["O", 0.1806, 0.3126, 0.4554], ["Ga", 0.6189, 0.9987, 0.7432], ["Ga", 0.061, 0.3334, 0.6622], ["O", 0.5866, 0.2605, 0.8248], ["O", 0.4879, 0.3077, 0.6349], ["O", 0.0712, 0.325, 0.7306], ["Ga", 0.929, 0.0762, 0.6098], ["O", 0.184, 0.053, 0.6263], ["Ga", 0.2847, 0.9254, 0.3429], ["O", 0.1531, 0.1142, 0.3], ["O", 0.5347, 0.6375, 0.7799], ["Ga", 0.7639, 0.1083, 0.2583], ["Ga", 0.8846, 0.9084, 0.3819], ["O", 0.7651, 0.5585, 0.808], ["O", 0.947, 0.9686, 0.5691], ["O", 0.7614, 0.7387, 0.7324], ["O", 0.3764, 0.1078, 0.3434], ["O", 0.0375, 0.2439, 0.3623], ["O", 0.5845, 0.0893, 0.4012], ["Ga", 0.5015, 0.4196, 0.3699], ["O", 0.6377, 0.1241, 0.4994], ["Ga", 0.9893, 0.6127, 0.6581], ["O", 0.0698, 0.4462, 0.5201], ["O", 0.6864, 0.9935, 0.3147], ["O", 0.955, 0.4167, 0.7941], ["O", 0.925, 0.8433, 0.6581], ["O", 0.1913, 0.7321, 0.3827], ["O", 0.1899, 0.2718, 0.8077], ["Ga", 0.9386, 0.4414, 0.4783], ["Ga", 0.9354, 0.9032, 0.8656], ["O", 0.0899, 0.7685, 0.6291], ["Ga", 0.6933, 0.6735, 0.3488], ["Ga", 0.2048, 0.9581, 0.4638], ["O", 0.8759, 0.7587, 0.3661], ["O", 0.7772, 0.7875, 0.8463], ["Ga", 0.2627, 0.6388, 0.8322], ["O", 0.3954, 0.791, 0.8513], ["Ga", 0.6998, 0.8142, 0.4629], ["O", 0.6131, 0.3577, 0.5308], ["Ga", 0.2705, 0.5825, 0.5777], ["Al", 0.9006, 0.1322, 0.8709], ["O", 0.6484, 0.8998, 0.7889], ["Ga", 0.4659, 0.3226, 0.5686], ["O", 0.076, 0.4839, 0.3175], ["Ga", 0.1895, 0.4659, 0.4706], ["O", 0.4364, 0.3498, 0.3018], ["O", 0.3067, 0.5125, 0.8116], ["Al", 0.4873, 0.6371, 0.7171], ["O", 0.7542, 0.5726, 0.4494], ["Ga", 0.4864, 0.3913, 0.6887], ["O", 0.676, 0.7231, 0.2864], ["Ga", 0.8962, 0.6194, 0.8538], ["O", 0.4054, 0.8497, 0.4866], ["Ga", 0.7428, 0.8865, 0.2812], ["O", 0.5251, 0.5163, 0.5634], ["O", 0.6406, 0.1901, 0.6111], ["O", 0.8399, 0.3179, 0.5321], ["O", 0.9522, 0.5342, 0.5968], ["Al", 0.3057, 0.2705, 0.4629], ["O", 0.9004, 0.501, 0.8918], ["O", 0.7093, 0.814, 0.3928], ["O", 0.6926, 0.9532, 0.4809], ["Ga", 0.2457, 0.0825, 0.5575], ["O", 0.6106, 0.4459, 0.7379], ["O", 0.3192, 0.5545, 0.7148], ["O", 0.0505, 0.8249, 0.4379], ["O", 0.7734, 0.9829, 0.2253], ["Ga", 0.4486, 0.1367, 0.4083], ["Ga", 0.7421, 0.126, 0.6363], ["Ga", 0.6747, 0.184, 0.8288], ["O", 0.7966, 0.0862, 0.5776], ["O", 0.8993, 0.969, 0.3163], ["Ga", 0.1903, 0.3817, 0.8636], ["O", 0.3156, 0.5222, 0.5226], ["Ga", 0.1231, 0.8726, 0.7927], ["O", 0.2986, 0.6176, 0.4298], ["O", 0.3131, 0.2592, 0.5356], ["O", 0.4841, 0.832, 0.3997], ["O", 0.5519, 0.7119, 0.8756], ["Ga", 0.614, 0.4168, 0.4678], ["Al", 0.4861, 0.8401, 0.6459], ["O", 0.7987, 0.2862, 0.3437], ["O", 0.3325, 0.1354, 0.453], ["O", 0.4009, 0.9043, 0.3107], ["O", 0.2187, 0.6952, 0.5609], ["Ga", 0.0963, 0.904, 0.665], ["O", 0.6876, 0.1968, 0.2444], ["O", 0.2035, 0.6679, 0.7741], ["Ga", 0.55, 0.6324, 0.6115], ["Al", 0.7615, 0.5907, 0.7419], ["O", 0.948, 0.5959, 0.3722], ["O", 0.8881, 0.5837, 0.7139], ["Ga", 0.6959, 0.7769, 0.7886], ["Ga", 0.9744, 0.3995, 0.5809], ["O", 0.0155, 0.6983, 0.8028], ["O", 0.4159, 0.1292, 0.5662], ["O", 0.5571, 0.0258, 0.8554], ["O", 0.96, 0.7726, 0.8934], ["Ga", 0.3383, 0.8618, 0.5477], ["O", 0.169, 0.8786, 0.7247], ["O", 0.7928, 0.3852, 0.4339], ["Ga", 0.3389, 0.9279, 0.711], ["Ga", 0.9718, 0.9992, 0.4978], ["Al", 0.025, 0.768, 0.3737], ["Ga", 0.0099, 0.2019, 0.4333], ["Ga", 0.0161, 0.5729, 0.7615], ["O", 0.452, 0.9321, 0.5991], ["Ga", 0.5598, 0.9744, 0.4625], ["Ga", 0.767, 0.8439, 0.6763], ["O", 0.4618, 0.4236, 0.4675], ["O", 0.084, 0.2096, 0.6324], ["O", 0.4541, 0.9604, 0.7623], ["O", 0.0817, 0.5617, 0.6969], ["O", 0.6018, 0.0026, 0.6738], ["O", 0.3127, 0.3228, 0.7058], ["O", 0.3433, 0.4579, 0.8991], ["Ga", 0.9529, 0.314, 0.3298], ["Al", 0.4605, 0.5577, 0.8406], ["O", 0.5082, 0.4491, 0.846], ["Ga", 0.0581, 0.6851, 0.5578], ["Ga", 0.9155, 0.254, 0.7717], ["O", 0.8474, 0.1934, 0.4368], ["O", 0.7381, 0.1651, 0.7619], ["O", 0.1249, 0.888, 0.3316], ["Ga", 0.1916, 0.1745, 0.6718], ["O", 0.1356, 0.0413, 0.5018], ["O", 0.9634, 0.1456, 0.5034], ["Ga", 0.3962, 0.9392, 0.8289], ["O", 0.3256, 0.9404, 0.417], ["O", 0.5632, 0.3156, 0.4092], ["O", 0.8293, 0.0164, 0.6686], ["O", 0.9, 0.288, 0.64], ["Ga", 0.9067, 0.7067, 0.4792], ["O", 0.6788, 0.5116, 0.3519], ["O", 0.0447, 0.9642, 0.8108], ["Ga", 0.3052, 0.2053, 0.3338], ["Al", 0.4609, 0.5371, 0.5083], ["O", 0.3443, 0.7871, 0.6837], ["O", 0.9632, 0.0412, 0.8982], ["Al", 0.074, 0.1142, 0.7852], ["Ga", 0.011, 0.1339, 0.3095], ["Ga", 0.8025, 0.1259, 0.5069], ["Al", 0.323, 0.7843, 0.4255], ["O", 0.9267, 0.7237, 0.5499], ["Ga", 0.0835, 0.5666, 0.3797], ["Ga", 0.6036, 0.4082, 0.8101], ["O", 0.714, 0.7615, 0.6115], ["O", 0.1416, 0.463, 0.617], ["Al", 0.2428, 0.6429, 0.7127], ["O", 0.1022, 0.0803, 0.7244], ["Ga", 0.579, 0.8805, 0.8561], ["O", 0.8239, 0.2302, 0.8602], ["O", 0.3329, 0.3025, 0.3893], ["Ga", 0.5409, 0.9533, 0.3459], ["Ga", 0.8769, 0.8066, 0.5904], ["O", 0.0297, 0.2896, 0.889], ["Ga", 0.244, 0.3915, 0.7537], ["Al", 0.4741, 0.0893, 0.6197], ["Al", 0.7476, 0.2341, 0.4053], ["O", 0.1476, 0.5199, 0.8734], ["O", 0.2193, 0.904, 0.5304], ["Al", 0.7904, 0.5061, 0.3935], ["O", 0.3918, 0.0643, 0.6746], ["Ga", 0.668, 0.2474, 0.5457], ["O", 0.2509, 0.9324, 0.8373], ["O", 0.9405, 0.2151, 0.2728], ["O", 0.7352, 0.9861, 0.8898], ["O", 0.8456, 0.8272, 0.4849], ["O", 0.9379, 0.1286, 0.8027], ["Ga", 0.9662, 0.4058, 0.8687], ["O", 0.985, 0.0362, 0.4229], ["O", 0.5432, 0.6785, 0.4737], ["O", 0.5141, 0.5798, 0.3709], ["O", 0.0488, 0.4431, 0.4246], ["O", 0.525, 0.5541, 0.673], ["Ga", 0.4626, 0.6653, 0.4105], ["O", 0.5761, 0.7871, 0.6882], ["O", 0.4344, 0.6918, 0.6064], ["H", 0.6991, 0.2449, 0.2751], ["H", 0.4937, 0.3383, 0.2806], ["H", 0.1268, 0.0229, 0.3068], ["H", 0.0573, 0.5213, 0.2891], ["H", 0.6389, 0.7266, 0.8782], ["H", 0.0451, 0.7984, 0.9039], ["H", 0.7667, 0.9383, 0.9071], ["H", 0.3793, 0.4032, 0.9006]]}, "structure_after_r2scan": {"lattice_angstrom": [[12.271, 0.0, 0.0], [-6.135, 10.627, 0.0], [0.0, 0.0, 26.435]], "sites_fractional": [["Mo", 0.0658, 0.6406, 0.0702], ["Te", 0.7305, 0.3076, 0.0002], ["Te", 0.7317, 0.3089, 0.137], ["Mo", 0.2314, 0.9737, 0.071], ["Te", 0.8976, 0.6398, 0.0032], ["Te", 0.8969, 0.6392, 0.1378], ["Mo", 0.0652, 0.1398, 0.0699], ["Te", 0.7335, 0.8072, 0.002], ["Te", 0.7298, 0.8066, 0.1372], ["Mo", 0.2304, 0.4734, 0.0695], ["Te", 0.8984, 0.1427, 0.0026], ["Te", 0.8979, 0.1439, 0.1358], ["Mo", 0.3984, 0.8088, 0.0699], ["Te", 0.0658, 0.4764, 0.0012], ["Te", 0.0648, 0.474, 0.1382], ["Mo", 0.3983, 0.3079, 0.0697], ["Te", 0.0666, 0.9735, 0.0026], ["Te", 0.0645, 0.9744, 0.1391], ["Mo", 0.5643, 0.6395, 0.0689], ["Te", 0.2295, 0.305, 0.0021], ["Te", 0.2313, 0.3072, 0.1378], ["Mo", 0.7298, 0.9735, 0.0693], ["Te", 0.397, 0.6416, 0.0016], ["Te", 0.3984, 0.6406, 0.1372], ["Mo", 0.566, 0.1404, 0.0693], ["Te", 0.2309, 0.8081, 0.002], ["Te", 0.2321, 0.8072, 0.1387], ["Mo", 0.729, 0.4726, 0.0693], ["Te", 0.3976, 0.1396, 0.0021], ["Te", 0.4004, 0.1419, 0.1379], ["Mo", 0.8993, 0.8081, 0.0705], ["Te", 0.5638, 0.4731, 0.0009], ["Te", 0.5643, 0.4743, 0.1378], ["Mo", 0.8987, 0.3119, 0.0688], ["Te", 0.5639, 0.973, 0.0009], ["Te", 0.5658, 0.9748, 0.138], ["O", 0.9978, 0.6099, 0.4875], ["O", 0.1947, 0.3174, 0.4561], ["Ga", 0.6435, 0.0029, 0.7437], ["Ga", 0.0731, 0.3447, 0.6648], ["O", 0.6034, 0.2584, 0.8196], ["O", 0.4856, 0.3033, 0.6307], ["O", 0.0912, 0.3322, 0.7323], ["Ga", 0.9404, 0.0793, 0.6147], ["O", 0.2013, 0.0682, 0.6294], ["Ga", 0.2956, 0.9259, 0.3434], ["O", 0.1645, 0.1211, 0.3], ["O", 0.5542, 0.6372, 0.7796], ["Ga", 0.7718, 0.1142, 0.2586], ["Ga", 0.899, 0.9156, 0.3819], ["O", 0.7855, 0.5574, 0.8056], ["O", 0.9546, 0.9732, 0.5718], ["O", 0.7792, 0.7374, 0.7328], ["O", 0.3841, 0.1099, 0.344], ["O", 0.0454, 0.2434, 0.3634], ["O", 0.5991, 0.0957, 0.4035], ["Ga", 0.5155, 0.4248, 0.368], ["O", 0.6564, 0.1329, 0.5015], ["Ga", 0.0222, 0.633, 0.6561], ["O", 0.0845, 0.4538, 0.5187], ["O", 0.7032, 0.0032, 0.3182], ["O", 0.9761, 0.4232, 0.7939], ["O", 0.9507, 0.8519, 0.6607], ["O", 0.2113, 0.7396, 0.3845], ["O", 0.2078, 0.2756, 0.8088], ["Ga", 0.9507, 0.4432, 0.4772], ["Ga", 0.9556, 0.9067, 0.8678], ["O", 0.12, 0.7907, 0.6296], ["Ga", 0.7053, 0.679, 0.3493], ["Ga", 0.209, 0.9536, 0.4638], ["O", 0.8843, 0.7633, 0.3637], ["O", 0.8014, 0.7857, 0.846], ["Ga", 0.2834, 0.6434, 0.8329], ["O", 0.4182, 0.7953, 0.85], ["Ga", 0.7166, 0.8236, 0.4638], ["O", 0.6163, 0.3544, 0.5298], ["Ga", 0.2914, 0.5895, 0.58], ["Al", 0.9197, 0.1354, 0.8728], ["O", 0.6685, 0.8998, 0.7889], ["Ga", 0.4864, 0.357, 0.5683], ["O", 0.0937, 0.4891, 0.3192], ["Ga", 0.2043, 0.4724, 0.471], ["O", 0.4497, 0.3539, 0.3013], ["O", 0.3273, 0.5172, 0.8124], ["Al", 0.5074, 0.6378, 0.7173], ["O", 0.765, 0.5775, 0.4492], ["Ga", 0.5024, 0.3886, 0.6881], ["O", 0.6821, 0.7291, 0.2885], ["Ga", 0.9149, 0.6237, 0.8532], ["O", 0.4278, 0.8617, 0.4882], ["Ga", 0.7512, 0.8924, 0.2815], ["O", 0.547, 0.5319, 0.562], ["O", 0.6445, 0.193, 0.6096], ["O", 0.8567, 0.3288, 0.5344], ["O", 0.9817, 0.5524, 0.5951], ["Al", 0.3217, 0.2801, 0.4595], ["O", 0.9178, 0.5039, 0.8906], ["O", 0.7244, 0.8224, 0.3941], ["O", 0.7114, 0.9634, 0.4818], ["Ga", 0.26, 0.0975, 0.5625], ["O", 0.6327, 0.4446, 0.7343], ["O", 0.3395, 0.5583, 0.715], ["O", 0.0539, 0.8302, 0.435], ["O", 0.7743, 0.9862, 0.2262], ["Ga", 0.4521, 0.1363, 0.4092], ["Ga", 0.7548, 0.1417, 0.6371], ["Ga", 0.6946, 0.187, 0.8287], ["O", 0.8138, 0.0973, 0.5809], ["O", 0.9113, 0.9737, 0.3163], ["Ga", 0.2101, 0.3851, 0.8654], ["O", 0.3298, 0.5237, 0.524], ["Ga", 0.1433, 0.8764, 0.7952], ["O", 0.315, 0.6246, 0.4328], ["O", 0.3345, 0.2616, 0.5362], ["O", 0.497, 0.8376, 0.4001], ["O", 0.5719, 0.7127, 0.8747], ["Ga", 0.6271, 0.42, 0.4667], ["Al", 0.5082, 0.843, 0.6468], ["O", 0.8162, 0.2985, 0.3469], ["O", 0.3272, 0.1348, 0.4508], ["O", 0.4163, 0.9113, 0.3119], ["O", 0.2437, 0.7039, 0.5674], ["Ga", 0.1226, 0.9186, 0.6692], ["O", 0.6958, 0.2044, 0.2514], ["O", 0.223, 0.6706, 0.7744], ["Ga", 0.5745, 0.6432, 0.6141], ["Al", 0.7833, 0.5917, 0.7399], ["O", 0.962, 0.6019, 0.3722], ["O", 0.9129, 0.5918, 0.7113], ["Ga", 0.715, 0.7756, 0.7902], ["Ga", 0.9956, 0.4129, 0.5812], ["O", 0.0342, 0.702, 0.8017], ["O", 0.3868, 0.0563, 0.5626], ["O", 0.58, 0.0299, 0.8551], ["O", 0.9831, 0.7763, 0.8923], ["Ga", 0.3531, 0.8754, 0.5483], ["O", 0.194, 0.8885, 0.7276], ["O", 0.7985, 0.3881, 0.4357], ["Ga", 0.3613, 0.9333, 0.7126], ["Ga", 0.987, 0.0022, 0.5012], ["Al", 0.0314, 0.7723, 0.3717], ["Ga", 0.023, 0.2045, 0.4343], ["Ga", 0.0363, 0.5776, 0.7604], ["O", 0.4787, 0.9285, 0.5985], ["Ga", 0.5784, 0.9848, 0.4641], ["Ga", 0.7922, 0.8468, 0.6788], ["O", 0.4747, 0.4299, 0.4693], ["O", 0.0933, 0.2165, 0.6363], ["O", 0.4789, 0.9679, 0.7624], ["O", 0.106, 0.5702, 0.6951], ["O", 0.625, 0.0092, 0.6744], ["O", 0.3325, 0.3275, 0.7082], ["O", 0.3665, 0.461, 0.8982], ["Ga", 0.9672, 0.3207, 0.3306], ["Al", 0.4799, 0.5569, 0.841], ["O", 0.5267, 0.4474, 0.8426], ["Ga", 0.0857, 0.6961, 0.5503], ["Ga", 0.9355, 0.2581, 0.7749], ["O", 0.8646, 0.2051, 0.4402], ["O", 0.7603, 0.1684, 0.7619], ["O", 0.1367, 0.8886, 0.3306], ["Ga", 0.2034, 0.1851, 0.6748], ["O", 0.1427, 0.0202, 0.5118], ["O", 0.9803, 0.15, 0.5046], ["Ga", 0.4195, 0.9448, 0.8293], ["O", 0.3409, 0.949, 0.4178], ["O", 0.5666, 0.3146, 0.4102], ["O", 0.8486, 0.0159, 0.6735], ["O", 0.9122, 0.3007, 0.6418], ["Ga", 0.919, 0.7115, 0.4796], ["O", 0.6918, 0.5153, 0.3528], ["O", 0.0664, 0.9688, 0.8129], ["Ga", 0.3177, 0.2102, 0.3328], ["Al", 0.4771, 0.5497, 0.5072], ["O", 0.3685, 0.7932, 0.6855], ["O", 0.9847, 0.0467, 0.8987], ["Al", 0.0931, 0.1169, 0.7877], ["Ga", 0.0204, 0.1386, 0.3084], ["Ga", 0.82, 0.1325, 0.5098], ["Al", 0.3387, 0.7931, 0.4295], ["O", 0.9477, 0.7309, 0.5497], ["Ga", 0.1, 0.5758, 0.3797], ["Ga", 0.6245, 0.4088, 0.8077], ["O", 0.7399, 0.7613, 0.6144], ["O", 0.1574, 0.4623, 0.6154], ["Al", 0.2654, 0.6488, 0.7135], ["O", 0.1207, 0.0828, 0.7264], ["Ga", 0.5999, 0.8831, 0.8568], ["O", 0.8457, 0.235, 0.8584], ["O", 0.3468, 0.3115, 0.3878], ["Ga", 0.5558, 0.9611, 0.3473], ["Ga", 0.9053, 0.8139, 0.5931], ["O", 0.0489, 0.2942, 0.8893], ["Ga", 0.2632, 0.3973, 0.7557], ["Al", 0.482, 0.0739, 0.6167], ["Al", 0.7604, 0.2387, 0.4071], ["O", 0.1685, 0.5238, 0.8737], ["O", 0.2085, 0.8441, 0.5126], ["Al", 0.8052, 0.5116, 0.3937], ["O", 0.4085, 0.0634, 0.6725], ["Ga", 0.6866, 0.2584, 0.546], ["O", 0.2737, 0.9354, 0.8381], ["O", 0.95, 0.2207, 0.2739], ["O", 0.7549, 0.9888, 0.89], ["O", 0.8585, 0.8317, 0.4871], ["O", 0.9568, 0.1307, 0.804], ["Ga", 0.9877, 0.4118, 0.8696], ["O", 0.001, 0.0392, 0.4253], ["O", 0.5589, 0.689, 0.4735], ["O", 0.5282, 0.5848, 0.3727], ["O", 0.0628, 0.4492, 0.4236], ["O", 0.5415, 0.552, 0.6725], ["Ga", 0.4782, 0.6754, 0.41], ["O", 0.5959, 0.787, 0.6875], ["O", 0.455, 0.6933, 0.6078], ["H", 0.7182, 0.2568, 0.2815], ["H", 0.5038, 0.3469, 0.2766], ["H", 0.1381, 0.0299, 0.3044], ["H", 0.0949, 0.5257, 0.2867], ["H", 0.6563, 0.7252, 0.8817], ["H", 0.0608, 0.796, 0.9093], ["H", 0.7794, 0.9436, 0.9131], ["H", 0.3977, 0.4044, 0.9061]]}, "definitions": "The barrier for holes is the channel's valence edge less the insulator's, and that for electrons is the insulator's conduction edge less the channel's. By our own rule, the glass's valence edge passes over one filled level for every 20 anions, which in oxides usually puts it 0.2 to 0.7 eV under the highest, and with nitrogen can put it further. Its conduction edge passes over up to as many empty levels that are spread over fewer than ten atoms.", "run_times": ["r²SCAN and HSE06 on the channel in our DFT code, 2 runs (3 to 12 atoms): 17 to 235 s each on 16 vCPUs (AMD EPYC, Intel Xeon).", "melt, quench and vibrations of the glass with PET-MAD, 6 runs (125 atoms): 2,249 to 2,821 s each on 4 vCPUs (AMD EPYC).", "r²SCAN relaxation of the glass in our DFT code, 6 runs (125 atoms): 115 to 425 s each on 16 vCPUs (AMD EPYC, Intel Xeon).", "levels of the glass in our DFT code, once with HSE06 and twice with dielectric-dependent PBE0, 6 runs (125 atoms): 427 to 849 s each on 16 vCPUs (AMD EPYC, Intel Xeon).", "melt and quench of the film with PET-MAD, 16 runs (187 atoms): 1,332 to 4,235 s each on 4 vCPUs (AMD EPYC, Intel Xeon).", "relaxation of the sheet on the film with PET-MAD and D3, 16 runs (223 atoms): 534 to 2,017 s each on 4 vCPUs (AMD EPYC).", "r²SCAN+rVV10 relaxation of the stack in our DFT code, 16 runs (223 atoms): 117 to 391 s each on 16 vCPUs (AMD EPYC, Intel Xeon)."]}